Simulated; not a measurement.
{"formula": "EuAl2Se2S2", "space_group": "Cccm", "property": "magnetic ordering temperature, exchange couplings and magnons", "method": {"name": "r²SCAN+U (U = 5.4 eV on Eu) linear response, with a classical Monte Carlo", "program": "The DFT code and UppASD 6.0.2", "known_error": "It gave 0.5 to 2.9 times the measured one, and came within a quarter for none."}, "notes": ["These values belong to the calculated collinear order, which may well not be the real one, and another order would have others.", "The spins are turned slightly, with all the electrons free to relax, and the energy is mapped on E = −Σ J e·e over pairs of unit vectors, so a positive J favours parallel spins.", "The model leaves out anisotropy, which can hold a collinear order against a small gain.", "The Curie–Weiss temperature is much rougher than an ordering temperature, and can have the wrong sign where couplings compete.", "A coupling's neighbours are the number of such pairs that an atom of its first site has, on average.", "With the same couplings, quantum spins S would have mean-field and Curie–Weiss temperatures (S + 1)/S times as large as these classical ones.", "The model leaves out the spins' dipolar energy, which matters where they order at a few kelvin.", "With a U the couplings and magnons may still be too strong. Classical spins order too low, which can hide that in the temperature.", "The remaining notes are on the crystal's structure and ground state.", "r²SCAN can make the volume of a compound of divalent Eu 5% too small.", "r²SCAN puts europium's filled 4f states too high, so the real gap may be much wider than r²SCAN's.", "r²SCAN+rVV10 can choose the wrong magnetic order, or give one to a crystal that really has none."], "caution": "Some of these results are doubtful; see the notes after them.", "structure": {"cell": {"a": 6.085, "b": 10.509, "c": 10.647}, "sites": [["Eu", "4a", 0, 0, 0.25], ["Al", "8l", 0.0076, 0.2621, 0], ["Se", "8k", 0.25, 0.25, 0.3303], ["S", "8l", 0.2302, 0.0871, 0]], "relaxed_in": "r²SCAN+rVV10", "starting_structure": "a calculated one, made by putting other elements into a structure from the Materials Project or the Crystallography Open Database and relaxing it with the learned potential PET-OMat"}, "values": {"curie_temperature_K": null, "mean_field_temperature_K": null, "curie_weiss_temperature_K": -3.4, "model_keeps_the_order": false, "magnon_bandwidth_meV": null, "mean_spins_with_what_they_induce_μB": {"Eu": 7.0}, "chief_couplings": [{"pair": "Eu–Eu", "distance_Å": 5.32, "neighbours": 2, "J_meV": 0.07}, {"pair": "Eu–Eu", "distance_Å": 6.08, "neighbours": 4, "J_meV": -0.24}, {"pair": "Eu–Eu", "distance_Å": 6.08, "neighbours": 2, "J_meV": 0.0}]}, "ground_state": {"method": "r²SCAN+rVV10", "program": "dft", "energy_above_hull_meV_per_atom": 6, "magnetic_order": "ferromagnetic", "kind_of_order_is_decided_in_this_method": false}, "notes_on_the_results": {"notes": ["Europium's couplings are weak, so they can be sensitive to the PAW data, to the U, and to the orbitals on which that acts, which here are orthogonalised pseudo-atomic ones.", "In this calculation it is an insulator.", "All of one atom's couplings add up to: Eu −0.87 meV. The model fades them out between 7 and 14 Å, and each sum is of the faded ones, though the chief couplings are given whole.", "Cooled in UppASD, the model ends in another collinear order, 1.0 meV per spin below this order. In that state the Eu–Eu pairs at 6.08 Å that are parallel in this order have a mean cosine of −0.33, and the Eu–Eu pairs at 8.08 Å that are parallel in this order have a mean cosine of −0.33.", "In a classical Monte Carlo (UppASD) the cooled state orders at 3.3 K, against 4.6 K in mean field. Since that state isn't the collinear order that was calculated, neither of its temperatures is given as a value. Couplings from small turns may not hold so far from the calculated order, so they suggest only that turning some spins would lower it.", "The response is on a k-mesh of 75 points, with a smearing of 0.05 eV.", "The remaining notes are on the crystal's structure and ground state.", "The magnetic order is undecided, since the lowest states are too close to rank with confidence.", "The gap depends on the order: in r²SCAN+rVV10 and on the same k-points, another state, with opposed spins and no net moment, has a gap that is 0.19 eV wider."]}, "run_times": {"this_property": ["r²SCAN+U single point (14 atoms, 48 k-points, spin-polarised, light settings): 26 s on 4 vCPUs (Intel Xeon).", "r²SCAN+U single point with exchange couplings (14 atoms, 75 k-points, spin-polarised): 1.9 min on 8 vCPUs (AMD EPYC).", "UppASD, classical Heisenberg Monte Carlo temperature scan with the model's ground state (2 spins and 70 couplings per cell, supercells of some thousands of spins): 2.1 min on 2 vCPUs (AMD EPYC).", "Together these used 21 vCPU-minutes."]}}